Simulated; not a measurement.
{"formula": "MgCdTe2", "space_group": "P-4m2", "property": "point defect", "of": {"defect": "interstitial H"}, "method": {"name": "HSE06 supercell at one k-point, with the atoms held where r²SCAN+rVV10 left them after a search in PBEsol, and corrected for its size", "program": "VASP 6.6.1, with our DFT code for the band gap and the permittivities, and pydefect 0.10.1 for the correction", "known_error": "Hydrogen's levels were 0.09 eV from measured ones on average in eight semiconductors."}, "notes": ["Charges from +1 to −1 were calculated, in a supercell of 48 atoms whose images lie 12.1 Å apart. There, at one mean-value k-point, away from Γ, VASP relaxed ten defect structures with PBEsol, and then, with r²SCAN+rVV10, the best at each charge that the defect held. A relaxation stops, often at its first step in the second functional, once it is predicted to gain under 4 meV more in the first or 8 meV in the second, and that gain is counted. One that runs out of steps may have up to 50 meV left. The size correction (after Kumagai and Oba) uses a static permittivity of 8.6 to 8.7 by axis.", "Only its likeliest places were calculated, so a lower one may have been missed. Only the nearest neighbours are listed, so longer bonds may be left out.", "The remaining notes are on the crystal's structure and ground state.", "The gap in r²SCAN+rVV10 is typically 20 to 30% too narrow, by our tests.", "With spin–orbit coupling a gap in r²SCAN+rVV10 is usually too narrow, so it needn't be nearer the real one than the gap without."], "structure": {"cell": {"a": 4.589, "c": 6.454}, "sites": [["Mg", "1a", 0, 0, 0], ["Cd", "1c", 0.5, 0.5, 0.5], ["Te", "2g", 0, 0.5, 0.2445]], "relaxed_in": "r²SCAN+rVV10", "starting_structure": "a calculated one from the Materials Project"}, "values": {"host_band_gap_eV": 2.37, "stable_charges": [1, -1], "transition_levels": [{"charges": "+1/-1", "above_valence_band_eV": 1.3, "below_conduction_band_eV": 1.07}]}, "ground_state": {"method": "r²SCAN+rVV10", "program": "our DFT code", "energy_above_hull_meV_per_atom": 3, "magnetic_order": "none"}, "notes_on_the_results": {"notes": ["VASP then ran HSE06 on four of the defect's structures and on the perfect cell, with the atoms held. Those are the states that were stable in r²SCAN or might become so, and the hybrid hasn't tested any other charge. The valence-band top is the perfect cell's highest level, moved by r²SCAN's step from its k-point to the true top, and the gap of 2.4 eV is HSE06's by our DFT code. These values leave out spin–orbit coupling, which narrows the ground state's gap by 0.25 eV.", "As the Fermi level rises through the gap, the defect's charge goes from +1 to −1. (+1/−1) lies 1.30 eV above the valence-band top and 1.07 eV below the conduction-band bottom. It takes more than one electron at once (negative U), and there the charge 0 lies 0.57 eV higher.", "Counting from the valence-band top, the study from r²SCAN+rVV10's energies, in the same gap, has (+1/−1) at 1.17 eV.", "At a charge of +1, it has 1 Te at 1.68 Å. At a charge of −1, it has 2 Mg at 1.91 Å, and 2 Mg atoms have moved 0.7 to 0.8 Å towards it."]}, "run_times": {"this_property": ["Our DFT code, r²SCAN single point, 2 runs (4 atoms): 6 s (64 k-points) and 6 s (256 k-points) on 4 vCPUs (AMD EPYC).", "Our DFT code, r²SCAN single point with band energies, 3 runs (4 atoms): from 4 s (245 k-points, bands at 4 k-points) to 9 s (64 k-points, bands at 66 k-points) on 4 vCPUs, summing to 19 s.", "Our DFT code, HSE06 single point with band energies (4 atoms, 64 k-points, bands at 1 k-point): 11 s on 16 vCPUs (AMD EPYC).", "Our DFT code, r²SCAN DFPT Γ-point phonons, permittivity and Born charges with their ground state (4 atoms, 108 k-points, further k-points of its own for the field's response): 1.9 min on 4 vCPUs (Intel Xeon Platinum 8259CL).", "pydefect, finite-size charge corrections, 20 runs: 2 to 4 s each on 4 vCPUs, summing to 44 s.", "Its runs, timed or not, include those on the perfect crystal, and the semilocal search for the defect's structures."]}}